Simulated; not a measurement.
{"series": "A free film of a compound in the phase polar orthorhombic (Pca2₁) with (100) faces, 6 layers of cations thick, in a 1×2 cell, at its crystal's own lattice, bare, doped with 1 × (1 Sr for the host's cation and 1 O vacancy) in the cell", "what_changes": "the compound", "about": "These values are gathered from the members' own records, and the series may have further members that aren't given here. A pair of members is compared in the methods that have both. The methods disagree on it if two put it in opposite orders, each by more than any stated margin, and it's otherwise too close to tell if one is within that margin. Signs are counted likewise. A percentage is null where the mean size is within the margin. Agreement between methods doesn't show that they're right.", "quantities": [{"quantity": "the segregation energy from the middle to the top layer, in eV for each atom of the first-named dopant", "methods_and_checks": ["Single points, in VASP unless another code is named, on r²SCAN+rVV10 structures that the learned potential PET-MAD searched, at 0 K with static nuclei. One-shot HSE06 is HSE06's energy and levels on r²SCAN+rVV10's orbitals, without self-consistency. Each member is in the lowest form that was found to keep its phase and its dopants' depth, and their sites in those needn't be alike. r²SCAN+rVV10's segregation energies, against 4 estimated from annealed surfaces (Y in ZrO2 and Al2O3, Ca in MgO and Mg in Al2O3): 143% off on average (our mark is 50%), and 3 are too large in size; 4 of 4 have the right sign. This missed our marks. Their trends across dopants, and the solution energies, are unchecked. A search with twice the effort, from another seed, found a lower form, by over 0.05 eV a cell, in 3 of 35 of the dopants' depths that keep their phase. The largest gain was 1.05 eV a cell, or 70% of their mean solution energy."], "members": [{"member": "ZrO2", "note": "Its record lists doubts. With the dopants in the second layer, the O vacancy has ended at or partly at the top face, so the values there include its own segregation. With the dopants in the middle, the bonds of a face's layer change by 0.40 Å, though the film passes our mark, so the values that count from it include that rearrangement.", "r²SCAN+rVV10": -1.948, "r²SCAN": -1.843, "PBEsol": -1.813, "LDA": -2.014, "one-shot HSE06": -1.865}, {"member": "Hf0.5Zr0.5O2", "note": "Its record lists doubts. With the dopants in the middle, the bonds of a face's layer change by 0.42 Å, though the film passes our mark, so the values that count from it include that rearrangement.", "r²SCAN+rVV10": -2.062, "r²SCAN": -1.914, "PBEsol": -1.859, "LDA": -2.054, "one-shot HSE06": -1.847}], "agreement": {"margin": 0.03, "all methods": {"on_each_member's_sign": {"agree": 2, "disagree": 0}, "on_each_pair's_order": {"agree": 0, "disagree": 0, "too_close_to_tell": 1}}, "r²SCAN against r²SCAN+rVV10": {"on_each_member's_sign": {"agree": 2, "disagree": 0}, "on_each_pair's_order": {"agree": 1, "disagree": 0}, "mean_difference": 0.126, "mean_absolute_difference_as_percent_of_the_mean_size": 6.3, "mean_absolute_difference_in_changes_between_members_as_percent_of_their_mean_size": 37.7}, "PBEsol against r²SCAN+rVV10": {"on_each_member's_sign": {"agree": 2, "disagree": 0}, "on_each_pair's_order": {"agree": 1, "disagree": 0}, "mean_difference": 0.169, "mean_absolute_difference_as_percent_of_the_mean_size": 8.4, "mean_absolute_difference_in_changes_between_members_as_percent_of_their_mean_size": 59.6}, "LDA against r²SCAN+rVV10": {"on_each_member's_sign": {"agree": 2, "disagree": 0}, "on_each_pair's_order": {"agree": 1, "disagree": 0}, "mean_difference": -0.029, "mean_absolute_difference_as_percent_of_the_mean_size": 1.8, "mean_absolute_difference_in_changes_between_members_as_percent_of_their_mean_size": 64.9}, "one-shot HSE06 against r²SCAN+rVV10": {"on_each_member's_sign": {"agree": 2, "disagree": 0}, "on_each_pair's_order": {"agree": 0, "disagree": 0, "too_close_to_tell": 1}, "mean_difference": 0.149, "mean_absolute_difference_as_percent_of_the_mean_size": 7.4, "mean_absolute_difference_in_changes_between_members_as_percent_of_their_mean_size": 115.8}}}, {"quantity": "the segregation energy from the middle to the second layer, in eV for each atom of the first-named dopant", "methods_and_checks": ["Single points, in VASP unless another code is named, on r²SCAN+rVV10 structures that the learned potential PET-MAD searched, at 0 K with static nuclei. One-shot HSE06 is HSE06's energy and levels on r²SCAN+rVV10's orbitals, without self-consistency. Each member is in the lowest form that was found to keep its phase and its dopants' depth, and their sites in those needn't be alike. r²SCAN+rVV10's segregation energies, against 4 estimated from annealed surfaces (Y in ZrO2 and Al2O3, Ca in MgO and Mg in Al2O3): 143% off on average (our mark is 50%), and 3 are too large in size; 4 of 4 have the right sign. This missed our marks. Their trends across dopants, and the solution energies, are unchecked. A search with twice the effort, from another seed, found a lower form, by over 0.05 eV a cell, in 3 of 35 of the dopants' depths that keep their phase. The largest gain was 1.05 eV a cell, or 70% of their mean solution energy."], "members": [{"member": "ZrO2", "note": "Its record lists doubts. With the dopants in the second layer, the O vacancy has ended at or partly at the top face, so the values there include its own segregation. With the dopants in the middle, the bonds of a face's layer change by 0.40 Å, though the film passes our mark, so the values that count from it include that rearrangement.", "r²SCAN+rVV10": -0.649, "r²SCAN": -0.584, "PBEsol": -0.716, "LDA": -0.83, "one-shot HSE06": -0.635}, {"member": "Hf0.5Zr0.5O2", "note": "Its record lists doubts. With the dopants in the middle, the bonds of a face's layer change by 0.42 Å, though the film passes our mark, so the values that count from it include that rearrangement.", "r²SCAN+rVV10": -0.68, "r²SCAN": -0.639, "PBEsol": -0.724, "LDA": -0.811, "one-shot HSE06": -0.695}], "agreement": {"margin": 0.03, "all methods": {"on_each_member's_sign": {"agree": 2, "disagree": 0}, "on_each_pair's_order": {"agree": 0, "disagree": 0, "too_close_to_tell": 1}}, "r²SCAN against r²SCAN+rVV10": {"on_each_member's_sign": {"agree": 2, "disagree": 0}, "on_each_pair's_order": {"agree": 1, "disagree": 0}, "mean_difference": 0.053, "mean_absolute_difference_as_percent_of_the_mean_size": 8.0, "mean_absolute_difference_in_changes_between_members_as_percent_of_their_mean_size": 77.4}, "PBEsol against r²SCAN+rVV10": {"on_each_member's_sign": {"agree": 2, "disagree": 0}, "on_each_pair's_order": {"agree": 0, "disagree": 0, "too_close_to_tell": 1}, "mean_difference": -0.0555, "mean_absolute_difference_as_percent_of_the_mean_size": 8.4, "mean_absolute_difference_in_changes_between_members_as_percent_of_their_mean_size": 74.2}, "LDA against r²SCAN+rVV10": {"on_each_member's_sign": {"agree": 2, "disagree": 0}, "on_each_pair's_order": {"agree": 0, "disagree": 0, "too_close_to_tell": 1}, "mean_difference": -0.156, "mean_absolute_difference_as_percent_of_the_mean_size": 23.5, "mean_absolute_difference_in_changes_between_members_as_percent_of_their_mean_size": 161.3}, "one-shot HSE06 against r²SCAN+rVV10": {"on_each_member's_sign": {"agree": 2, "disagree": 0}, "on_each_pair's_order": {"agree": 1, "disagree": 0}, "mean_difference": -0.0005, "mean_absolute_difference_as_percent_of_the_mean_size": 2.2, "mean_absolute_difference_in_changes_between_members_as_percent_of_their_mean_size": 93.5}}}, {"quantity": "the segregation energy from the second to the top layer, in eV for each atom of the first-named dopant", "methods_and_checks": ["Single points, in VASP unless another code is named, on r²SCAN+rVV10 structures that the learned potential PET-MAD searched, at 0 K with static nuclei. One-shot HSE06 is HSE06's energy and levels on r²SCAN+rVV10's orbitals, without self-consistency. Each member is in the lowest form that was found to keep its phase and its dopants' depth, and their sites in those needn't be alike. r²SCAN+rVV10's segregation energies, against 4 estimated from annealed surfaces (Y in ZrO2 and Al2O3, Ca in MgO and Mg in Al2O3): 143% off on average (our mark is 50%), and 3 are too large in size; 4 of 4 have the right sign. This missed our marks. Their trends across dopants, and the solution energies, are unchecked. A search with twice the effort, from another seed, found a lower form, by over 0.05 eV a cell, in 3 of 35 of the dopants' depths that keep their phase. The largest gain was 1.05 eV a cell, or 70% of their mean solution energy."], "members": [{"member": "ZrO2", "note": "Its record lists doubts. With the dopants in the second layer, the O vacancy has ended at or partly at the top face, so the values there include its own segregation. With the dopants in the middle, the bonds of a face's layer change by 0.40 Å, though the film passes our mark, so the values that count from it include that rearrangement.", "r²SCAN+rVV10": -1.299, "r²SCAN": -1.259, "PBEsol": -1.097, "LDA": -1.184, "one-shot HSE06": -1.229}, {"member": "Hf0.5Zr0.5O2", "note": "Its record lists doubts. With the dopants in the middle, the bonds of a face's layer change by 0.42 Å, though the film passes our mark, so the values that count from it include that rearrangement.", "r²SCAN+rVV10": -1.381, "r²SCAN": -1.275, "PBEsol": -1.135, "LDA": -1.243, "one-shot HSE06": -1.153}], "agreement": {"margin": 0.03, "all methods": {"on_each_member's_sign": {"agree": 2, "disagree": 0}, "on_each_pair's_order": {"agree": 0, "disagree": 1}}, "r²SCAN against r²SCAN+rVV10": {"on_each_member's_sign": {"agree": 2, "disagree": 0}, "on_each_pair's_order": {"agree": 0, "disagree": 0, "too_close_to_tell": 1}, "mean_difference": 0.073, "mean_absolute_difference_as_percent_of_the_mean_size": 5.4, "mean_absolute_difference_in_changes_between_members_as_percent_of_their_mean_size": 80.5}, "PBEsol against r²SCAN+rVV10": {"on_each_member's_sign": {"agree": 2, "disagree": 0}, "on_each_pair's_order": {"agree": 1, "disagree": 0}, "mean_difference": 0.224, "mean_absolute_difference_as_percent_of_the_mean_size": 16.7, "mean_absolute_difference_in_changes_between_members_as_percent_of_their_mean_size": 53.7}, "LDA against r²SCAN+rVV10": {"on_each_member's_sign": {"agree": 2, "disagree": 0}, "on_each_pair's_order": {"agree": 1, "disagree": 0}, "mean_difference": 0.126, "mean_absolute_difference_as_percent_of_the_mean_size": 9.4, "mean_absolute_difference_in_changes_between_members_as_percent_of_their_mean_size": 28.0}, "one-shot HSE06 against r²SCAN+rVV10": {"on_each_member's_sign": {"agree": 2, "disagree": 0}, "on_each_pair's_order": {"agree": 0, "disagree": 1}, "mean_difference": 0.149, "mean_absolute_difference_as_percent_of_the_mean_size": 11.1, "mean_absolute_difference_in_changes_between_members_as_percent_of_their_mean_size": 192.7}}}, {"quantity": "the solution energy in the middle, against the dopants' and the host's own compounds, in eV for each atom of the first-named dopant", "methods_and_checks": ["Single points, in VASP unless another code is named, on r²SCAN+rVV10 structures that the learned potential PET-MAD searched, at 0 K with static nuclei. One-shot HSE06 is HSE06's energy and levels on r²SCAN+rVV10's orbitals, without self-consistency. Each member is in the lowest form that was found to keep its phase and its dopants' depth, and their sites in those needn't be alike. r²SCAN+rVV10's segregation energies, against 4 estimated from annealed surfaces (Y in ZrO2 and Al2O3, Ca in MgO and Mg in Al2O3): 143% off on average (our mark is 50%), and 3 are too large in size; 4 of 4 have the right sign. This missed our marks. Their trends across dopants, and the solution energies, are unchecked. A search with twice the effort, from another seed, found a lower form, by over 0.05 eV a cell, in 3 of 35 of the dopants' depths that keep their phase. The largest gain was 1.05 eV a cell, or 70% of their mean solution energy."], "members": [{"member": "ZrO2", "note": "Its record lists doubts. With the dopants in the second layer, the O vacancy has ended at or partly at the top face, so the values there include its own segregation. With the dopants in the middle, the bonds of a face's layer change by 0.40 Å, though the film passes our mark, so the values that count from it include that rearrangement.", "r²SCAN+rVV10": 1.33, "r²SCAN": 1.282, "PBEsol": 1.064, "LDA": 1.007, "one-shot HSE06": 1.183}, {"member": "Hf0.5Zr0.5O2", "note": "Its record lists doubts. With the dopants in the middle, the bonds of a face's layer change by 0.42 Å, though the film passes our mark, so the values that count from it include that rearrangement.", "r²SCAN+rVV10": 1.312, "r²SCAN": 1.255, "PBEsol": 1.067, "LDA": 1.002, "one-shot HSE06": 1.171}], "agreement": {"margin": 0.03, "all methods": {"on_each_member's_sign": {"agree": 2, "disagree": 0}, "on_each_pair's_order": {"agree": 0, "disagree": 0, "too_close_to_tell": 1}}, "r²SCAN against r²SCAN+rVV10": {"on_each_member's_sign": {"agree": 2, "disagree": 0}, "on_each_pair's_order": {"agree": 0, "disagree": 0, "too_close_to_tell": 1}, "mean_difference": -0.0525, "mean_absolute_difference_as_percent_of_the_mean_size": 4.0, "mean_absolute_difference_in_changes_between_members_as_percent_of_their_mean_size": null}, "PBEsol against r²SCAN+rVV10": {"on_each_member's_sign": {"agree": 2, "disagree": 0}, "on_each_pair's_order": {"agree": 0, "disagree": 0, "too_close_to_tell": 1}, "mean_difference": -0.256, "mean_absolute_difference_as_percent_of_the_mean_size": 19.3, "mean_absolute_difference_in_changes_between_members_as_percent_of_their_mean_size": null}, "LDA against r²SCAN+rVV10": {"on_each_member's_sign": {"agree": 2, "disagree": 0}, "on_each_pair's_order": {"agree": 0, "disagree": 0, "too_close_to_tell": 1}, "mean_difference": -0.317, "mean_absolute_difference_as_percent_of_the_mean_size": 24.0, "mean_absolute_difference_in_changes_between_members_as_percent_of_their_mean_size": null}, "one-shot HSE06 against r²SCAN+rVV10": {"on_each_member's_sign": {"agree": 2, "disagree": 0}, "on_each_pair's_order": {"agree": 0, "disagree": 0, "too_close_to_tell": 1}, "mean_difference": -0.144, "mean_absolute_difference_as_percent_of_the_mean_size": 10.9, "mean_absolute_difference_in_changes_between_members_as_percent_of_their_mean_size": null}}}, {"quantity": "the solution energy in the top layer, against the dopants' and the host's own compounds, in eV for each atom of the first-named dopant", "methods_and_checks": ["Single points, in VASP unless another code is named, on r²SCAN+rVV10 structures that the learned potential PET-MAD searched, at 0 K with static nuclei. One-shot HSE06 is HSE06's energy and levels on r²SCAN+rVV10's orbitals, without self-consistency. Each member is in the lowest form that was found to keep its phase and its dopants' depth, and their sites in those needn't be alike. r²SCAN+rVV10's segregation energies, against 4 estimated from annealed surfaces (Y in ZrO2 and Al2O3, Ca in MgO and Mg in Al2O3): 143% off on average (our mark is 50%), and 3 are too large in size; 4 of 4 have the right sign. This missed our marks. Their trends across dopants, and the solution energies, are unchecked. A search with twice the effort, from another seed, found a lower form, by over 0.05 eV a cell, in 3 of 35 of the dopants' depths that keep their phase. The largest gain was 1.05 eV a cell, or 70% of their mean solution energy."], "members": [{"member": "ZrO2", "note": "Its record lists doubts. With the dopants in the second layer, the O vacancy has ended at or partly at the top face, so the values there include its own segregation. With the dopants in the middle, the bonds of a face's layer change by 0.40 Å, though the film passes our mark, so the values that count from it include that rearrangement.", "r²SCAN+rVV10": -0.617, "r²SCAN": -0.561, "PBEsol": -0.75, "LDA": -1.008, "one-shot HSE06": -0.681}, {"member": "Hf0.5Zr0.5O2", "note": "Its record lists doubts. With the dopants in the middle, the bonds of a face's layer change by 0.42 Å, though the film passes our mark, so the values that count from it include that rearrangement.", "r²SCAN+rVV10": -0.75, "r²SCAN": -0.659, "PBEsol": -0.792, "LDA": -1.052, "one-shot HSE06": -0.677}], "agreement": {"margin": 0.03, "all methods": {"on_each_member's_sign": {"agree": 2, "disagree": 0}, "on_each_pair's_order": {"agree": 0, "disagree": 0, "too_close_to_tell": 1}}, "r²SCAN against r²SCAN+rVV10": {"on_each_member's_sign": {"agree": 2, "disagree": 0}, "on_each_pair's_order": {"agree": 1, "disagree": 0}, "mean_difference": 0.0735, "mean_absolute_difference_as_percent_of_the_mean_size": 10.8, "mean_absolute_difference_in_changes_between_members_as_percent_of_their_mean_size": 26.3}, "PBEsol against r²SCAN+rVV10": {"on_each_member's_sign": {"agree": 2, "disagree": 0}, "on_each_pair's_order": {"agree": 1, "disagree": 0}, "mean_difference": -0.0875, "mean_absolute_difference_as_percent_of_the_mean_size": 12.8, "mean_absolute_difference_in_changes_between_members_as_percent_of_their_mean_size": 68.4}, "LDA against r²SCAN+rVV10": {"on_each_member's_sign": {"agree": 2, "disagree": 0}, "on_each_pair's_order": {"agree": 1, "disagree": 0}, "mean_difference": -0.347, "mean_absolute_difference_as_percent_of_the_mean_size": 50.7, "mean_absolute_difference_in_changes_between_members_as_percent_of_their_mean_size": 66.9}, "one-shot HSE06 against r²SCAN+rVV10": {"on_each_member's_sign": {"agree": 2, "disagree": 0}, "on_each_pair's_order": {"agree": 0, "disagree": 0, "too_close_to_tell": 1}, "mean_difference": 0.0045, "mean_absolute_difference_as_percent_of_the_mean_size": 10.0, "mean_absolute_difference_in_changes_between_members_as_percent_of_their_mean_size": 103.0}}}, {"quantity": "the change in the top's vacuum level over the bottom's, with the dopants in the top layer, in eV", "methods_and_checks": ["Single points, in VASP unless another code is named, on r²SCAN+rVV10 structures that the learned potential PET-MAD searched, at 0 K with static nuclei. One-shot HSE06 is HSE06's energy and levels on r²SCAN+rVV10's orbitals, without self-consistency. Each member is in the lowest form that was found to keep its phase and its dopants' depth, and their sites in those needn't be alike. It hasn't been checked against measurements. A search with twice the effort, from another seed, found a lower form, by over 0.05 eV a cell, in 3 of 35 of the dopants' depths that keep their phase. The largest gain was 1.05 eV a cell, or 70% of their mean solution energy. A doped film often has several nearly tied forms, and which is lowest can change the vacuum's step by 1 eV, or as much as its whole size."], "members": [{"member": "ZrO2", "note": "Its record lists doubts. With the dopants in the second layer, the O vacancy has ended at or partly at the top face, so the values there include its own segregation. With the dopants in the middle, the bonds of a face's layer change by 0.40 Å, though the film passes our mark, so the values that count from it include that rearrangement.", "r²SCAN+rVV10": -1.21, "r²SCAN": -1.21, "PBEsol": -1.17, "LDA": -1.16}, {"member": "Hf0.5Zr0.5O2", "note": "Its record lists doubts. With the dopants in the middle, the bonds of a face's layer change by 0.42 Å, though the film passes our mark, so the values that count from it include that rearrangement.", "r²SCAN+rVV10": -1.18, "r²SCAN": -1.18, "PBEsol": -1.15, "LDA": -1.15}], "agreement": {"margin": 0.05, "all methods": {"on_each_member's_sign": {"agree": 2, "disagree": 0}, "on_each_pair's_order": {"agree": 0, "disagree": 0, "too_close_to_tell": 1}}, "r²SCAN against r²SCAN+rVV10": {"on_each_member's_sign": {"agree": 2, "disagree": 0}, "on_each_pair's_order": {"agree": 0, "disagree": 0, "too_close_to_tell": 1}, "mean_difference": 0.0, "mean_absolute_difference_as_percent_of_the_mean_size": 0.0, "mean_absolute_difference_in_changes_between_members_as_percent_of_their_mean_size": null}, "PBEsol against r²SCAN+rVV10": {"on_each_member's_sign": {"agree": 2, "disagree": 0}, "on_each_pair's_order": {"agree": 0, "disagree": 0, "too_close_to_tell": 1}, "mean_difference": 0.035, "mean_absolute_difference_as_percent_of_the_mean_size": 2.9, "mean_absolute_difference_in_changes_between_members_as_percent_of_their_mean_size": null}, "LDA against r²SCAN+rVV10": {"on_each_member's_sign": {"agree": 2, "disagree": 0}, "on_each_pair's_order": {"agree": 0, "disagree": 0, "too_close_to_tell": 1}, "mean_difference": 0.04, "mean_absolute_difference_as_percent_of_the_mean_size": 3.3, "mean_absolute_difference_in_changes_between_members_as_percent_of_their_mean_size": null}}}]}